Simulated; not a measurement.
{"formula": "MnAu2Zn5", "space_group": "I4/mmm", "property": "Bader charges", "method": {"name": "r²SCAN, with Bader's analysis of the density", "program": "our DFT code", "known_error": "In our tests on over 100 crystals, our DFT code's and VASP's mean charges of an element differed by 0.01 e in the median, and by about 0.3 e at most, in perchlorates, where our DFT code's match a calculation with all the electrons."}, "notes": ["Sites are numbered by element in the order of the structure's list, and are given only where an element's atoms differ by 0.05 e or more.", "A Bader charge is not an oxidation state: in a salt it's usually smaller, and in an alloy it also counts how the atoms share the space.", "Our own script averages the atoms' charges, and gives any maximum of the density on a bond between two like atoms of a non-metal or metalloid to those atoms.", "Electrons between the atoms, as in an electride, count as an atom's unless the density has a maximum there.", "The values leave out spin–orbit coupling.", "The remaining notes are on the crystal's structure and ground state.", "r²SCAN can give a metal moments that are too large, or that the real one lacks, and can choose the wrong order."], "values": {"mean_charges_e": {"Mn": 0.45, "Au": -0.53, "Zn": 0.12}, "charges_of_unlike_sites_e": {"Zn1": -0.13, "Zn2": 0.18}, "mean_basin_volumes_Å3": {"Mn": 13.0, "Au": 19.4, "Zn": 13.5}}, "structure": {"cell": {"a": 3.97, "c": 15.142}, "sites": [["Mn", "2a", 0, 0, 0], ["Au", "4e", 0, 0, 0.234], ["Zn", "2b", 0, 0, 0.5], ["Zn", "8g", 0, 0.5, 0.1187]], "relaxed_in": "r²SCAN", "starting_structure": "a calculated one from the Alexandria database"}, "ground_state": {"method": "r²SCAN", "program": "our DFT code", "energy_above_hull_meV_per_atom": 66, "magnetic_order": "antiferromagnetic"}, "run_times": {"this_property": ["Our DFT code, r²SCAN single point with Bader charges (16 atoms, 392 k-points, spin-polarised): 24 s on 16 vCPUs (AMD EPYC)."]}}